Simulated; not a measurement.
{"formula": "YSc3(BO3)4", "space_group": "R32", "property": "Seebeck coefficient against doping and temperature", "of": {"carriers": "electrons"}, "method": {"name": "Boltzmann equation at a constant relaxation time, on r²SCAN's bands with spin–orbit coupling", "program": "The DFT code and BoltzTraP2 26.3.1", "known_error": "In our only tests with gaps over 1 eV in r²SCAN, on three oxides and TiCoSb, whose gaps reach 2.2 eV, it fell short of all 14 measured coefficients, typically by a third."}, "notes": ["BoltzTraP2 interpolated the bands from 43 k-points that symmetry leaves distinct, and misses further points near the edges by about 2 meV.", "Each mass is that of one parabolic band with as many electrons and the same conductivity or Seebeck coefficient.", "The values without an axis are for grains of all orientations side by side.", "While one sign of carrier conducts, the coefficient depends on how the relaxation time changes with energy, and not on its length. The second set of values has scattering in proportion to the density of states, which in doped crystals missed measurements by more, nearly always falling short, and sometimes had the wrong sign.", "Doping only moves the Fermi level in the static crystal's bands, which is crude at 10²¹ per cm³. Phonon drag and polarons are left out, and whether the crystal can be so doped or so heated isn't calculated.", "The remaining notes are on the crystal's structure and ground state.", "The gap in r²SCAN is typically 20 to 30% too narrow, by our tests."], "caution": "Some of these results are doubtful; see the notes after them.", "values": {"net_doping_per_cm3": [1e+18, 1e+19, 1e+20, 1e+21], "seebeck_coefficient_microvolt_per_K": {"300 K": [-790, -592, -393, -192], "600 K": [-823, -624, -426, -224], "900 K": [-844, -645, -447, -246]}, "seebeck_coefficient_with_scattering_by_density_of_states_microvolt_per_K": {"300 K": [-780, -582, -383, -184], "600 K": [-812, -614, -415, -213], "900 K": [-832, -634, -435, -234]}, "seebeck_coefficient_by_axis_microvolt_per_K": {"a": {"300 K": [-799, -600, -402, -200], "600 K": [-826, -628, -429, -227], "900 K": [-846, -648, -449, -248]}, "c": {"300 K": [-784, -585, -387, -186], "600 K": [-820, -622, -423, -222], "900 K": [-842, -644, -445, -245]}}, "conductivity_over_relaxation_time_1e18_per_ohm_m_s": {"300 K": [0.004, 0.04, 0.39, 3.9], "600 K": [0.0032, 0.032, 0.32, 3.0], "900 K": [0.0024, 0.024, 0.24, 2.3]}, "conductivity_over_relaxation_time_by_axis_1e18_per_ohm_m_s": {"a": {"300 K": [0.0024, 0.024, 0.24, 2.5], "600 K": [0.002, 0.02, 0.2, 2.0], "900 K": [0.0016, 0.016, 0.16, 1.5]}, "c": {"300 K": [0.007, 0.07, 0.7, 6.8], "600 K": [0.0054, 0.054, 0.54, 5.1], "900 K": [0.0041, 0.041, 0.4, 3.8]}}, "fermi_level_above_the_conduction_band_bottom_eV": {"300 K": [-0.18, -0.12, -0.06, 0.01], "600 K": [-0.41, -0.29, -0.17, -0.04], "900 K": [-0.65, -0.47, -0.29, -0.11]}, "conductivity_mass_in_electron_masses": {"300 K": [7.1, 7.1, 7.1, 7.2], "600 K": [8.9, 8.9, 8.9, 9.3], "900 K": [12, 12, 12, 12]}, "seebeck_mass_in_electron_masses": {"300 K": [9.9, 9.9, 9.8, 8.9], "600 K": [6.4, 6.4, 6.4, 5.9], "900 K": [5.0, 5.0, 5.0, 4.7]}, "highest_power_factor_over_relaxation_time_1e10_W_per_m_K2_s": {"300 K": 14, "600 K": 15, "900 K": 14}, "doping_at_that_power_factor_per_cm3": {"300 K": 1e+21, "600 K": 1e+21, "900 K": 1e+21}, "seebeck_coefficient_at_that_power_factor_microvolt_per_K": {"300 K": -192, "600 K": -224, "900 K": -246}, "gap_of_these_bands_eV": 5.13}, "structure": {"cell": {"a": 9.745, "c": 7.873}, "sites": [["Y", "3a", 0, 0, 0], ["Sc", "9d", 0.5451, 0, 0], ["B", "3b", 0, 0, 0.5], ["B", "9e", 0.4544, 0, 0.5], ["O", "9e", 0.5948, 0, 0.5], ["O", "9e", 0.8593, 0, 0.5], ["O", "18f", 0.0166, 0.2054, 0.1755]], "relaxed_in": "r²SCAN", "starting_structure": "a calculated one from the Alexandria database"}, "ground_state": {"method": "r²SCAN", "program": "dft", "energy_above_hull_meV_per_atom": 18, "magnetic_order": "none"}, "notes_on_the_results": {"notes": ["The electrons are so heavy that they may hop rather than move in bands, which the calculation assumes.", "The bands have a gap of 5.13 eV, against a gap of 5.13 eV without spin–orbit coupling.", "Within 0.3 eV of their bottom, the conduction bands have minima at the zone-boundary point k = (0.5, 0.5, 0) (one valley), at a point near k = (0, 0.01, 0.9) (2 valleys, 0.05 eV higher) and at a point near k = (0, 0, 0.42) (2 valleys, in one spin–orbit branch, 0.28 eV higher). Here k is in the reciprocal axes of the conventional cell. Valleys with a barrier of under 15 meV between them count as one. Where the coupling parts the spins, a valley that is named for a point may lie beside it.", "The highest power factor is sought among the dopings of 10¹⁷ to 10²¹ per cm³ that give the coefficient the carriers' own sign, and leave the Fermi level within 0.5 eV of the gap. At 300, 600 and 900 K it is still rising at one of those limits."]}, "run_times": {"this_property": ["r²SCAN+SOC single point with band energies, 2 runs (20 atoms, 54 k-points): 28 s (bands at 29 k-points) and 39 s (bands at 54 k-points) on 16 vCPUs (Intel Xeon).", "BoltzTraP2, band interpolation and Boltzmann transport (20 atoms, 42 bands, 43 irreducible k-points): 15 s on 4 vCPUs (AMD EPYC).", "BoltzTraP2, band interpolation and search for valleys (20 atoms, 42 bands, 43 irreducible k-points): 3 s on 4 vCPUs (AMD EPYC).", "Together these used 19 vCPU-minutes."]}}